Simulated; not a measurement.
{"formula": "ScHfZnGa", "space_group": "P4mm", "property": "magnetic ground state among collinear orders", "method": {"name": "r²SCAN", "program": "dft", "known_error": "On metals with no moment on V to Ni or in an f shell in our tests, it told rightly whether a magnet has a net moment or is an antiferromagnet in 4 of 7, gave moments to 7 of 18 that have no magnetic order, and made weak magnets' moments several times too large. Its competing phases and elements may have used any of our builds. Put on one zero, their energies agreed within 0.13 meV per atom in nine of ten, but about one magnetic run in fifty ended in another state."}, "notes": ["The moments are spins alone, and a site's is that within a sphere whose radius is about 0.4 of its atom's shortest bond.", "The values with spin–orbit coupling rest on a further run, with no atom moved and the spins started along c. All the others leave it out.", "The polarisation is averaged over about 0.1 eV."], "caution": "Some of these results are doubtful; see the notes after them.", "structure": {"cell": {"a": 3.285, "c": 6.692}, "sites": [["Sc", "1a", 0, 0, 0], ["Hf", "1a", 0, 0, 0.4936], ["Zn", "1b", 0.5, 0.5, 0.2466], ["Ga", "1b", 0.5, 0.5, 0.7486]], "relaxed_in": "r²SCAN", "starting_structure": "a calculated one from the Alexandria database"}, "values": {"magnetic_order": "ferromagnetic", "kind_of_order_is_decided_in_this_method": false, "net_moment_μB_per_formula_unit": 0.08, "magnetisation_T": 0.013, "site_moments_μB": {"Sc": 0.08}, "spin_polarisation_at_fermi_level_percent": 9, "with_spin_orbit": {"net_spin_moment_μB_per_formula_unit": 0.08}, "without_it_on_the_same_k_points": {"net_spin_moment_μB_per_formula_unit": 0.08}, "list_of_orders": [{"order": "parallel spins", "energy_meV_per_magnetic_atom": 0}, {"order": "no moments", "energy_meV_per_magnetic_atom": 0.9}]}, "ground_state": {"method": "r²SCAN", "program": "dft", "energy_above_hull_meV_per_atom": 82}, "notes_on_the_results": {"notes": ["By their coarse meshes of k-points, the list's energies can be several meV off.", "The magnetic order is undecided, since the lowest states are too close to rank with confidence. The values are for one of them. DFT often gives a metal weak moments that the real one lacks, so this one's may not be real.", "No state is clearly lower than this one, of those found from six collinear starts. The list's distances and energies, per Sc, are from rougher runs with fewer k-points, on the structure relaxed from parallel spins. With the two compared states relaxed and with the full k-points, the best other state lies 1.1 meV per Sc higher. One rougher run, whose opposed spins are slight within the atomic spheres, ended 0.9 meV per Sc below parallel spins, and isn't counted among the other states."]}}